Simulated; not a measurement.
{"what": "The least recoil energy that knocks O off a surface, as in sputtering and in the ion step of plasma atomic layer etching", "surface": "bare cubic TaN(100), then modified (N replaced by O: 1 in the cell, or 1.3 per nm²)", "kick": "It's given to the O atom, along the outward normal.", "series": "Other records change the material, its ending, the modifier, its coverage, the kicked atoms or the angle.", "method": "Born–Oppenheimer molecular dynamics in plane-wave PAW DFT, with r²SCAN in VASP, a cutoff of 400 eV and no dipole correction. It has a shifted 2×2 mesh, Gaussian smearing of 0.2 eV, whose free energy it follows, and the PAW files N, O and Ta_pv.", "search": "The kicked atoms are given one common velocity, and the rest start still, at 0 K. Velocity Verlet moves them on VASP's forces, with no thermostat and a time step that keeps each move under about 0.1 Å. As bonds stretch, the electrons are solved again from spin-polarised starts, and a lower state is taken. A trial near the threshold then goes back to about where that state became the lower. The energy that it still gains is added to the outward motion of the kicked atoms and their ligands. A trial ends once the leading atom has turned back, or has come clear, with whatever it carries, by 2.5 Å more than the covalent radii's sum and at least 4 Å, or by 0.8 Å less once it's over the whole slab and pulled by under 0.2 eV/Å. One that does neither in 1.6 ps or 700 steps, or that nears the slab's next image, counts as not leaving. One that is clear counts as leaving if it has energy to spare. That is its kinetic energy along the normal, less the binding that remains and the numerical drift of the total energy, of which a hot molecule, or one with atoms that weren't kicked, is charged only its rise's share. The binding comes from the slab and the fragment calculated apart, each neutral and as it stands. Kicks are tried until one that takes it off and one that doesn't lie within 6%. That assumes that a stronger kick never does less, which can fail where the atom runs into others or can take them with it. Where that seemed likely, a weaker kick was tried too.", "limits": "This is one site and one direction, and counts only the first flight. What leaves is taken to be neutral, and the electrons stay in their lowest state that was found. Their total spin is free to change, which a real flight may be too quick for, and would then cost more. There are no vibrations, which would spread the threshold, and no spin–orbit coupling, which would lower it for a heavy open-shell atom. It isn't the ion energy at which sputtering begins, since an ion passes on only part of its energy, and that has to be turned outwards.", "check_against_measurements": "Three thresholds in r²SCAN were checked against electron-beam damage. A threshold's largest part is the energy to free an atom, which was checked by 24 elements' cohesive energies, without zero-point or spin–orbit terms. In r²SCAN those are a mean of 0.36 eV (6%) off, and the differences between elements 0.51 eV (25%), of which 94% have the right sign. The three thresholds meet the marks that were set beforehand, and those differences miss theirs, of 20%. Neither check has a surface of this sort, so it's unchecked.", "slab": "Ta₃₂N₃₁O, over 77 Å². The slab was cut from the bulk crystal, with 4 atomic layers. The lowest 2 are held at the bulk's places. The modified layer is the lowest, in r²SCAN+rVV10 in our DFT code, of those that learned potentials proposed after 5,289 trial structures. A plasma leaves a layer that is less ordered, and often thicker. A search found a rearranged form of the unmodified surface that r²SCAN+rVV10 puts 0.93 eV a cell lower, which wasn't used. Its lattice is r²SCAN+rVV10's, from our DFT code. Its free atoms were relaxed in r²SCAN in VASP, to a largest force of 0.04 eV/Å.", "threshold_in_r²SCAN": {"eV": 8.97, "between_eV": [8.577, 9.049], "found": "where the spare energy vanishes, by interpolation", "the_O_leaves_just_above_it_as": "O", "ratio_to_the_frozen_removal_energy": 1.02}, "the_kicked_atoms": {"about": "In r²SCAN, before the kick. Bonds are judged by distance, up to 1.25 times the covalent radii's sum, but none is counted between a compound's cations, and only one for an H on a non-metal. Bader's charges scatter by about 0.1 e between like atoms.", "kicked_mass_Da": 16.0, "depth_of_the_O_under_the_highest_atom_Å": 0.0, "bonds_to_the_rest_Å": {"O–Ta": [1.73]}, "Bader_charges_e": {"the_kicked_O": -0.96, "mean_of_the_atoms_that_hold_it": {"Ta": 2.46}}}, "frozen_removal_energy": {"about": "The energy to take the kicked atoms far away with every atom frozen, theirs and the slab's, as single points on the r²SCAN structure. The slab and the free atoms are each neutral, and each the lowest that a few starting spins led to. The other methods start from r²SCAN's electronic states, and only rVV10 has long-range dispersion. Nothing relaxes, so it's more than a desorption energy.", "eV": {"r²SCAN": 8.78, "r²SCAN+rVV10": 8.95, "PBEsol": 9.23, "RPBE": 8.53}, "the_methods": "agree that it costs energy", "spread_eV": 0.7, "spread_%_of_r²SCAN's": 8.0, "moments_in_r²SCAN_μB": {"free O": 2, "the slab that is left": 0.04}}, "trials_in_r²SCAN": [{"kick_eV": 8.577, "outcome": "O comes clear, but would fall back", "after_fs": 104, "steps_calculated": 50, "highest_rise_Å": 2.77, "kinetic_energy_along_the_normal_eV": 0.02, "binding_that_remains_eV": 0.52, "spare_eV": -0.49, "gained_by_changes_of_spin_state_eV": 0.02, "drift_of_the_total_energy_%_of_the_kick": -0.1}, {"kick_eV": 9.049, "outcome": "O leaves", "after_fs": 66, "steps_calculated": 38, "highest_rise_Å": 2.89, "kinetic_energy_along_the_normal_eV": 0.53, "binding_that_remains_eV": 0.4, "spare_eV": 0.1, "gained_by_changes_of_spin_state_eV": 0.02, "drift_of_the_total_energy_%_of_the_kick": 0.4}, {"kick_eV": 12.59, "outcome": "O leaves", "after_fs": 34, "steps_calculated": 36, "highest_rise_Å": 2.86, "kinetic_energy_along_the_normal_eV": 4.23, "binding_that_remains_eV": 0.4, "spare_eV": 3.79, "gained_by_changes_of_spin_state_eV": 0.02, "drift_of_the_total_energy_%_of_the_kick": 0.3}], "the_slowest_flight_that_left": {"about": "In r²SCAN, after the kick of 9.049 eV. The rise, the kinetic energy and the pull are along the normal, for the centre of mass of the kicked atoms with any ligands that hung on them, less any that have broken away. Their moment is that within the PAW spheres, which hold only part of it.", "columns": ["fs", "rise_Å", "kinetic_energy_eV", "the_cell's_potential_energy_eV", "pull_back_eV_per_Å", "moment_μB"], "rows": [[5.51, 0.53, 5.96, 3.1, 7.46, 0.0], [12.94, 1.05, 2.89, 6.09, 3.72, 0.91], [23.48, 1.58, 1.51, 7.42, 1.8, 1.15], [35.14, 2.02, 0.94, 8.02, 0.94, 1.26], [51.83, 2.52, 0.62, 8.38, 0.39, 1.3]], "hardest_pull_eV_per_Å": 7.55, "at_a_rise_of_Å": 0.44, "as_O_comes_clear": {"angle_from_the_normal_deg": 3, "kinetic_energy_of_its_sideways_motion_eV": 0.0, "kinetic_energy_of_the_slab_eV": 0.08, "largest_move_of_an_atom_of_the_slab_Å": 0.15}}, "least_energy_of_a_particle_that_could_give_the_kick": {"about": "By the kinematics of one elastic head-on collision, from the r²SCAN threshold. They hold only for one direct hit from behind the atom, as by an electron that has crossed a thin foil, and aren't thresholds for a plasma's ions.", "an_ion_eV": {"He": 14.0, "Ne": 9.09, "Ar": 11.0, "Kr": 16.7, "Xe": 23.2}, "an_electron_keV": 61.7}, "tests_of_the_method": {"The frozen removal energy in r²SCAN on a shifted 4×4 mesh": {"eV": 8.88, "difference_eV": 0.1, "difference_%": 1.1}}, "structure": {"about": "In Å, with atoms counted from 0.", "cell": [[8.774, 0.0, 0.0], [0.0, 8.774, 0.0], [0.0, 0.0, 22.8]], "symbols": ["Ta", "Ta", "Ta", "Ta", "Ta", "Ta", "Ta", "Ta", "N", "N", "N", "N", "N", "N", "N", "N", "Ta", "Ta", "Ta", "Ta", "Ta", "Ta", "Ta", "Ta", "N", "N", "N", "N", "N", "N", "N", "N", "Ta", "Ta", "Ta", "Ta", "Ta", "Ta", "Ta", "Ta", "N", "N", "N", "N", "N", "N", "N", "Ta", "Ta", "Ta", "Ta", "Ta", "Ta", "Ta", "Ta", "N", "N", "N", "N", "N", "N", "N", "N", "O"], "positions": [[2.194, 4.387, 2.0], [4.387, 6.581, 2.0], [2.194, 0.0, 2.0], [4.387, 2.194, 2.0], [6.581, 4.387, 2.0], [0.0, 6.581, 2.0], [6.581, 0.0, 2.0], [0.0, 2.194, 2.0], [4.387, 4.387, 2.0], [6.581, 6.581, 2.0], [4.387, 0.0, 2.0], [6.581, 2.194, 2.0], [0.0, 4.387, 2.0], [2.194, 6.581, 2.0], [0.0, 0.0, 2.0], [2.194, 2.194, 2.0], [4.387, 4.387, 4.194], [6.581, 6.581, 4.194], [4.387, 0.0, 4.194], [6.581, 2.194, 4.194], [0.0, 4.387, 4.194], [2.194, 6.581, 4.194], [0.0, 0.0, 4.194], [2.194, 2.194, 4.194], [6.581, 4.387, 4.194], [0.0, 6.581, 4.194], [6.581, 0.0, 4.194], [0.0, 2.194, 4.194], [2.194, 4.387, 4.194], [4.387, 6.581, 4.194], [2.194, 0.0, 4.194], [4.387, 2.194, 4.194], [6.396, 4.39, 6.416], [0.096, 6.726, 6.424], [6.492, -0.032, 6.563], [0.032, 2.282, 6.563], [2.378, 4.382, 6.434], [4.393, 6.396, 6.434], [2.048, -0.096, 6.424], [4.384, 2.379, 6.416], [-0.005, 4.478, 6.448], [2.235, 6.539, 6.495], [-0.139, 0.14, 6.393], [2.21, 2.13, 6.41], [6.644, 6.565, 6.41], [4.297, 0.005, 6.448], [6.608, 2.167, 6.411], [0.008, 4.271, 8.489], [2.178, 6.596, 9.125], [-0.071, 0.07, 8.479], [2.052, 2.252, 8.473], [4.379, 4.395, 8.466], [6.523, 6.723, 8.473], [4.504, -0.007, 8.489], [6.627, 2.147, 8.482], [2.174, 4.449, 8.69], [4.359, 2.183, 8.66], [6.592, 4.415, 8.66], [0.017, 6.597, 8.603], [6.605, 0.05, 9.006], [-0.05, 2.169, 9.004], [4.325, 6.601, 8.689], [2.177, -0.017, 8.602], [2.162, 6.615, 10.855]], "held_atoms": [0, 1, 2, 3, 4, 5, 6, 7, 8, 9, 10, 11, 12, 13, 14, 15, 16, 17, 18, 19, 20, 21, 22, 23, 24, 25, 26, 27, 28, 29, 30, 31], "kicked_atoms": [63], "direction_of_the_kick": [0, 0, 1], "moves_of_over_0.2_Å_by_the_end_of_the_trial_at_9.049_eV": {"O 63": [0.04, -0.04, 2.89]}}, "run_times": ["r²SCAN relaxation in VASP (64 atoms): 717 s on 32 vCPUs (AMD EPYC).", "single point in VASP (r²SCAN), 7 runs (63 to 64 atoms): 240 to 1,740 s each on 32 vCPUs (AMD EPYC, Intel Xeon).", "single points of a free atom or molecule in VASP, in several spin states (r²SCAN) (1 atoms): 37 s on 16 vCPUs (AMD EPYC).", "a leg of a r²SCAN trajectory in VASP, 8 runs (64 atoms): 3,717 to 6,439 s each on 32 vCPUs (AMD EPYC).", "single points in VASP (r²SCAN, r²SCAN+rVV10, PBEsol, RPBE), 2 runs (63 to 64 atoms): 330 to 333 s each on 32 vCPUs (AMD EPYC).", "single points of a free atom or molecule in VASP, in several spin states (r²SCAN, r²SCAN+rVV10, PBEsol, RPBE) (1 atoms): 45 s on 16 vCPUs (AMD EPYC).", "r²SCAN single point in VASP, with Bader's charges by critic2 (64 atoms): 310 s on 32 vCPUs (AMD EPYC)."]}